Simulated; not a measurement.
{"material": "amorphous Al₅₂Hf₄₈ oxide", "family": "optical oxide films and glasses", "design": {"base": "Al", "second": "Hf", "second_percent": 48, "third": null, "third_percent": 0, "fourth": null, "fourth_percent": 0}, "nominal_atomic_percent": {"Al": 18.98, "Hf": 17.52, "O": 63.5}, "method": "One cell of this glass, which learned potentials quenched from the melt and DFT then relaxed. One cell's values scatter about the glass's. Springs kept the hot anions from pairing. So fast a quench leaves more disorder than a real glass has, and the composition may really crystallise or unmix. VASP then calculated the cells in r²SCAN+rVV10 at one k-point, without spin. A cell counts as relaxed if no force is over 0.15 eV/Å. A learned potential proposes how the ions follow a strain or a field, and directions in which it slides are pinned. That can leave one cell's modulus a fifth too high. The moduli are Voigt's averages, an upper bound. Neighbours are counted within 1.32 times the cation's usual distance to its three nearest anions, and their means are over the cations. The mean bond length averages each kind of bond's median. The formation energy is from the elements' crystals and molecules, whose runs had their own cutoff and k-meshes, with no correction. The electrons' responses are plain r²SCAN's. The spectrum is of independent electrons on a finer mesh, with the empty bands raised by HSE06's shift. Tauc's line is fitted where α is 30,000 to 200,000 per cm, and no gap is given where it ends well below the cells' lowest transitions. The index is at 633 nm, from ε∞ in a finite field, with that spectrum's dispersion.", "check_against_measurements": {"summary": "Against measurements on dense films and bulk glasses of oxides and oxynitrides, this method's mean error, and its root-mean-square error in a change, were: density 1% low and 5% (45 cases); Young's modulus 18% low and 21% (29 cases); index 1% high and 3% (34 cases); dielectric constant κ 3% low and 37% (76 cases); Tauc gap 13% low and 23% (31 cases, and 1 with no value). Over amorphous materials of all sorts, they were 1% high and 2% for 50 bond lengths, and 1% high and 13% for 53 coordination numbers. No formation energy or thermal conductivity was compared.", "properties": {"density": {"bar": "met", "least_change_taken_as_resolved": "12%"}, "Young's modulus": {"bar": "missed, with an error in a change of 21% (23% among films), against a bar of 11% and 64% for predicting no change", "least_change_taken_as_resolved": "26%"}, "refractive index": {"bar": "missed, with an error in a change of 4.1% among films, against a bar of 3.5% and 19% for predicting no change", "least_change_taken_as_resolved": "7%"}, "dielectric constant κ": {"bar": "missed, with an error in a change of 37% (45% among films), against a bar of 15% and 90% for predicting no change", "least_change_taken_as_resolved": "57%"}, "Tauc gap": {"bar": "missed, with an error in a change of 23%, against a bar of 9% and 39% for predicting no change", "least_change_taken_as_resolved": "26%"}, "mean bond length": {"bar": "missed, with an error in a change of 2.7% among films, against a bar of 2% and 22% for predicting no change", "least_change_taken_as_resolved": "4%"}, "mean coordination number": {"bar": "missed, with an error in a change of 13% (15% among films), against a bar of 10% and 69% for predicting no change", "least_change_taken_as_resolved": "17%"}}}, "atoms_in_the_cell": {"Al": 18, "Hf": 17, "O": 61}, "density_g_per_cm3": 7.065, "youngs_modulus_gpa": 158.919, "mean_coordination": 5.8, "mean_bond_length_angstrom": 1.996, "formation_energy_ev_per_atom": -3.471, "static_dielectric_constant": 14.402, "refractive_index": 1.945, "tauc_gap_ev": 5.555, "bulk_modulus_gpa": 140.225, "shear_modulus_gpa": 60.605, "electronic_dielectric_constant": 3.693, "hse06_gap_between_levels_at_gamma_ev": 4.791, "failures": [], "structure_from_the_learned_potential": {"cubic_cell_side_angstrom": 10.209, "positions_angstrom": {"Al": [[4.17, 0.065, 9.806], [6.071, 6.089, 5.603], [9.362, 8.304, 7.901], [0.947, 0.583, 8.512], [7.85, 3.571, 4.215], [3.774, 5.493, 4.046], [6.522, 5.474, 2.69], [6.096, 8.323, 3.97], [8.054, 4.133, 7.631], [3.976, 3.296, 9.352], [6.093, 1.63, 7.952], [4.903, 1.024, 5.549], [8.617, 1.961, 2.316], [0.142, 3.437, 6.564], [6.244, 8.093, 0.972], [8.75, 8.407, 5.175], [1.54, 0.438, 5.285], [0.657, 3.436, 0.31]], "Hf": [[1.729, 0.943, 1.51], [1.083, 3.107, 3.794], [7.225, 3.711, 0.529], [3.536, 3.461, 6.195], [3.15, 8.33, 3.334], [3.843, 5.709, 0.735], [5.441, 0.947, 2.256], [6.41, 8.946, 7.308], [9.354, 8.837, 2.419], [5.727, 5.745, 8.458], [8.694, 1.051, 5.797], [8.57, 1.004, 9.625], [1.597, 8.046, 0.249], [3.285, 8.49, 6.835], [8.823, 6.57, 10.159], [1.429, 5.449, 8.432], [0.804, 6.538, 5.144]], "O": [[4.677, 4.973, 5.458], [1.38, 2.978, 1.828], [7.337, 2.71, 8.66], [2.586, 4.165, 10.048], [6.28, 7.263, 2.532], [9.883, 9.65, 9.18], [2.131, 6.679, 6.762], [8.437, 9.411, 6.777], [0.269, 7.241, 8.88], [1.818, 3.687, 7.314], [4.623, 7.191, 4.41], [6.63, 0.705, 6.392], [4.184, 4.488, 8.031], [7.18, 1.499, 1.152], [5.363, 9.566, 0.706], [1.712, 1.154, 3.535], [7.112, 5.24, 4.341], [5.436, 6.801, 10.203], [5.133, 7.156, 7.179], [5.178, 2.481, 6.689], [3.729, 1.243, 1.269], [8.412, 3.211, 6.032], [1.501, 9.181, 2.151], [9.106, 2.84, 0.507], [6.945, 0.201, 8.812], [4.87, 9.429, 3.2], [8.005, 8.343, 0.892], [0.248, 5.096, 10.137], [4.602, 1.686, 9.078], [0.398, 4.624, 5.164], [1.124, 1.826, 9.802], [4.636, 5.219, 2.507], [7.781, 5.516, 1.373], [9.365, 3.424, 3.163], [3.112, 1.447, 5.738], [9.685, 7.467, 3.889], [2.261, 8.928, 5.015], [5.2, 1.71, 3.982], [5.247, 4.173, 0.051], [2.351, 9.866, 9.906], [0.013, 7.375, 1.258], [4.477, 9.314, 8.328], [2.739, 6.709, 9.398], [0.476, 2.019, 5.521], [7.723, 9.182, 3.675], [6.81, 3.583, 2.515], [7.764, 7.637, 8.538], [4.821, 9.422, 5.851], [9.629, 0.592, 1.663], [9.708, 7.418, 6.387], [7.939, 1.687, 3.992], [3.144, 7.419, 1.487], [2.292, 6.479, 3.758], [6.972, 7.719, 5.502], [6.863, 5.202, 6.924], [2.818, 3.946, 4.294], [7.622, 5.081, 9.212], [9.656, 1.551, 7.815], [9.755, 4.622, 7.724], [1.729, 9.938, 7.19], [9.947, 9.932, 4.864]]}}, "structure_relaxed_by_dft": {"cubic_cell_side_angstrom": 10.186, "positions_angstrom": {"Al": [[4.174, 0.057, 9.69], [6.113, 6.024, 5.63], [9.386, 8.292, 7.865], [1.0, 0.568, 8.478], [7.833, 3.556, 4.228], [3.723, 5.506, 4.068], [6.493, 5.495, 2.723], [5.94, 8.405, 4.12], [8.059, 4.11, 7.639], [3.953, 3.272, 9.337], [6.135, 1.638, 7.93], [4.952, 1.025, 5.521], [8.591, 1.997, 2.292], [0.154, 3.276, 6.648], [6.173, 8.079, 1.081], [8.689, 8.321, 5.157], [1.584, 0.416, 5.274], [0.661, 3.473, 0.327]], "Hf": [[1.738, 0.979, 1.494], [1.08, 3.086, 3.812], [7.198, 3.734, 0.54], [3.566, 3.441, 6.188], [3.064, 8.315, 3.25], [3.796, 5.694, 0.738], [5.401, 0.966, 2.211], [6.448, 8.916, 7.331], [9.316, 8.864, 2.49], [5.711, 5.724, 8.484], [8.678, 1.0, 5.7], [8.609, 1.036, 9.626], [1.563, 8.055, 0.181], [3.373, 8.374, 6.654], [8.784, 6.607, 10.176], [1.436, 5.41, 8.391], [0.757, 6.444, 5.11]], "O": [[4.693, 4.972, 5.44], [1.374, 2.997, 1.842], [7.359, 2.719, 8.671], [2.554, 4.136, 10.016], [6.18, 7.285, 2.666], [9.901, 9.627, 9.155], [2.142, 6.607, 6.688], [8.47, 9.376, 6.728], [0.279, 7.219, 8.839], [1.849, 3.592, 7.327], [4.435, 7.239, 4.514], [6.652, 0.698, 6.398], [4.172, 4.468, 8.011], [7.154, 1.527, 1.123], [5.319, 9.548, 0.663], [1.746, 1.15, 3.522], [7.125, 5.219, 4.36], [5.424, 6.79, 0.048], [5.125, 7.128, 7.187], [5.24, 2.497, 6.65], [3.717, 1.345, 1.217], [8.388, 3.158, 6.031], [1.482, 9.198, 2.099], [9.088, 2.886, 0.542], [6.992, 0.213, 8.794], [4.756, 9.422, 3.117], [7.929, 8.349, 0.973], [0.26, 5.141, 10.147], [4.615, 1.686, 9.017], [0.395, 4.536, 5.237], [1.064, 1.828, 9.787], [4.602, 5.244, 2.525], [7.709, 5.566, 1.388], [9.348, 3.422, 3.185], [3.159, 1.406, 5.747], [9.596, 7.377, 3.861], [2.261, 8.911, 4.973], [5.19, 1.708, 3.946], [5.22, 4.181, 0.044], [2.372, 9.877, 9.832], [10.183, 7.44, 1.252], [4.49, 9.341, 8.173], [2.736, 6.684, 9.35], [0.48, 1.937, 5.492], [7.631, 9.191, 3.761], [6.795, 3.602, 2.52], [7.771, 7.653, 8.529], [4.974, 9.361, 5.681], [9.585, 0.617, 1.638], [9.688, 7.358, 6.369], [7.901, 1.685, 3.95], [3.091, 7.41, 1.433], [2.215, 6.44, 3.693], [6.956, 7.644, 5.536], [6.857, 5.165, 6.957], [2.81, 3.942, 4.315], [7.623, 5.094, 9.213], [9.694, 1.578, 7.761], [9.763, 4.538, 7.756], [1.719, 9.873, 7.132], [9.912, 9.847, 4.704]]}}, "run_times": ["melt and quench on the learned potential PET-MAD-S 1.6, 6 runs (96 to 104 atoms): 3,528 to 4,464 s each on 4 vCPUs (Intel Xeon).", "r²SCAN+rVV10 relaxation in VASP, 6 runs (96 to 104 atoms): 186 to 567 s each on 16 vCPUs (AMD EPYC, Intel Xeon).", "r²SCAN response to a field in VASP, 4 runs (96 to 104 atoms): 713 to 1,488 s each on 16 vCPUs (AMD EPYC, Intel Xeon).", "r²SCAN+rVV10 force constants in VASP, 4 runs (96 to 104 atoms): 436 to 509 s each on 16 vCPUs (Intel Xeon).", "r²SCAN+rVV10 elastic constants in VASP, 6 runs (96 to 104 atoms): 634 to 1,159 s each on 16 vCPUs (AMD EPYC, Intel Xeon).", "HSE06 levels in VASP, 4 runs (96 to 104 atoms): 112 to 188 s each on 16 vCPUs (AMD EPYC, Intel Xeon).", "r²SCAN optical spectrum in VASP, 4 runs (96 to 104 atoms): 431 to 825 s each on 16 vCPUs (AMD EPYC, Intel Xeon)."]}